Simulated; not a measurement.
{"formula": "CdZnSe2", "space_group": "Pmn2_1", "property": "Pockels effect", "method": {"name": "r²SCAN perturbation theory for χ⁽²⁾, the Raman tensors and the Born charges, and r²SCAN+rVV10 finite displacements for the vibrations at Γ, in a clamped cell at 0 K and at low optical frequency", "program": "The DFT code, with our own scripts for combining those by Veithen, Gonze and Ghosez's formula", "known_error": "In our tests on three crystals whose gaps in r²SCAN are under 1.5 eV, CdSe's r was 0.9 times the measured one, GaAs's 1.4 times, and CuCl's had the wrong sign."}, "notes": ["r is in Voigt's notation, with x, y and z along a, b and c. Symmetry gives the entries that aren't listed, and all change sign in the inverted crystal.", "Each largest value is over all polarisations of the light and directions of the field. The field's sense, which isn't given, is the one that makes r positive, and its parts' signs follow that.", "A field E changes the refractive index n by −n³rE/2.", "The remaining notes are on the crystal's structure and ground state.", "The gap in r²SCAN+rVV10 is typically 20 to 30% too narrow, by our tests."], "values": {"largest_r_pm_per_V": 3.14, "largest_n3r_pm_per_V": 50.8, "largest_n3r_over_the_permittivity_along_the_field_pm_per_V": 5.16, "of_the_largest_r": {"light_polarised": "along c", "field": "along c", "electrons_part_pm_per_V": 2.66, "ions_part_pm_per_V": 0.48, "clamped_permittivity_along_the_field": 9.84, "vibrations_that_give_most": [{"frequency_cm-1": 178, "part_pm_per_V": 0.26, "kinetic_energy": "62% on Se and 29% on Cd"}, {"frequency_cm-1": 64, "part_pm_per_V": 0.13, "kinetic_energy": "36% on Se, 32% on Zn and 31% on Cd"}, {"frequency_cm-1": 201, "part_pm_per_V": 0.09, "kinetic_energy": "53% on Se and 46% on Zn"}]}, "r_pm_per_V": {"r33": 3.14, "r13": -1.55, "r23": -1.47, "r51": -1.44, "r42": -1.35}, "electrons_parts_pm_per_V": {"r33": 2.66, "r13": -1.12, "r23": -1.08, "r51": -1.11, "r42": -1.09}, "ions_parts_pm_per_V": {"r33": 0.48, "r13": -0.42, "r23": -0.39, "r51": -0.33, "r42": -0.26}, "refractive_indices_for_light_polarised": {"along a": 2.51, "along b": 2.539, "along c": 2.528}}, "structure": {"cell": {"a": 4.119, "b": 7.26, "c": 6.751}, "sites": [["Cd", "2a", 0, 0.0935, 0], ["Zn", "2a", 0, 0.4228, 0.4973], ["Se", "2a", 0, 0.1042, 0.6106], ["Se", "2a", 0, 0.4351, 0.1325]], "relaxed_in": "r²SCAN+rVV10", "starting_structure": "a calculated one from the Alexandria database"}, "ground_state": {"method": "r²SCAN+rVV10", "program": "dft", "energy_above_hull_meV_per_atom": 17, "magnetic_order": "none"}, "notes_on_the_results": {"notes": ["The electrons' response keeps r²SCAN's own gap, which is about 1.4 eV on its k-mesh, though a mesh can miss the band edges. The cell is clamped, as above its acoustic resonances, so the part that a piezoelectric strain adds is left out.", "The product n³r is largest for about the same light and field as r.", "The ratio of n³r to the clamped permittivity along the field is largest for about the same light and field as r.", "The remaining notes are on the crystal's structure and ground state.", "Another structure of this formula, one built by analogy in space group I-42d, lies 13 meV per atom below the crystal."]}, "run_times": {"this_property": ["r²SCAN DFPT Raman tensors and χ⁽²⁾ with their ground state (8 atoms, 96 k-points, 539-point k-mesh for the density and further k-points of its own for the field's response): 6.3 min on 16 vCPUs (AMD EPYC).", "r²SCAN+rVV10 finite-difference Γ-point phonons with their ground state (8 atoms, 128 k-points): 82 s on 16 vCPUs (AMD EPYC).", "r²SCAN DFPT permittivity and Born charges with their ground state (8 atoms, 128 k-points, further k-points of its own for the field's response): 1.7 min on 16 vCPUs (AMD EPYC).", "Together these used 2.5 vCPU-hours."]}}